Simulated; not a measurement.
{"film": "amorphous In–Zn oxide (In:Zn = 1:2)", "defect": "one H in an oxygen vacancy", "method": "Plane-wave PAW DFT in VASP 6.6.1, with the potentials In_d, Ga_d_GW, Zn, O and H, at 450 eV, in a periodic amorphous cell of about 72 metal atoms, made self-consistent at the one k-point (¼, ¼, ¼). Each run begins with a rough one in PBEsol, which in a charged cell gives a BRMIX warning, as it starts from neutral atoms. Every run is a single point at a structure that r²SCAN relaxed in our DFT code, in a cell that a learned potential had quenched. A defect's structure is a minimum from a search about one site. It needn't be the lowest there, nor its charge the stable one. The cell has one defect for about 100 O, and a uniform background cancels any charge. Its O are matched to the perfect film's by the least movement, which also names any vacant site, and a distance from the defect is from the nearest of that site and its H. r²SCAN and LAK are meta-GGAs, and HSE06 is a screened hybrid. A quadrupole coupling, as NMR sees it, is C_Q = eQV_zz/h, where V_zz is the largest principal value in size of the electric field gradient at the nucleus, with the atoms at rest and no spin. η is that tensor's asymmetry, from 0 to 1, and near 1 the sign of C_Q means little. Q is 2.85783 for ²H, −25.58 for ¹⁷O, 772 for ¹¹⁵In, 107 for ⁷¹Ga and 122 for ⁶⁷Zn, in mb (Pyykkö, Mol. Phys. 116, 1328, 2018), the last good to 8%. The cores are frozen, so their polarisation is left out. The atoms described are any H, any hydroxyl's O, the nearest metal to any H on metal and, where electrons are trapped, the nearby metal or pair of metals whose spheres gain most s electrons in r²SCAN. Beside an H, those must also match the metals that hold the electrons in our DFT code. If that leaves no O or no metal, the most changed one is added, which is that within 4 Å whose 1s level the defect moves most, up or down. In, Ga and Zn count as bonded to O within 2.65, 2.35 and 2.5 Å, and to H within 2.45, 2.2 and 2.25, and H to O within 1.3.", "film's_making": "The film is modelled by 7 cubic, periodic and stoichiometric cells of 156 atoms, with no surface and no hydrogen of their own. A learned potential cooled each from a melt, at 10 K/ps from 1,900 to 700 K, at no pressure. 1 more of this film's cells was dropped for beginning to crystallise. r²SCAN relaxed the cells to zero pressure, though a cube keeps a shear stress of about 1 GPa, and aged them: it put a vacancy (neutral, and +2) or a proton at each O, or a hydride beside each metal atom, relaxed, undid that and relaxed again, and kept any form that was over 0.04 eV lower with no O–O or metal–metal bond. A wider search can still find lower ones. A sputtered or ALD film isn't made so, and its structure may differ.", "known_errors": "Against PySCF's r²SCAN with all electrons in 11 small molecules, the gradients at In, Ga and Zn were on average 10 to 12% too small with the usual potentials, and 2 to 4% with semicore ones, which free the next s and p shells. With either they were about 4% too small at O, and 3% too large at H. In four cells of amorphous InGaZnO₄, semicore potentials raised In's by 10%, Ga's by 9% and Zn's by 4%. No value here is corrected for that. In five defects' cells with the usual potentials, a cutoff of 600 eV or four k-points moved an element's in r²SCAN by under 1% on average. No larger cell was tried, and no second code has repeated a film.", "lab_check": "Against seven measured couplings of Zn, Ga and O in crystalline oxides and hydroxides, r²SCAN's median miss was 20%, which misses our bar of 15%, LAK's 20% and HSE06's 18%. r²SCAN's were 20 to 26% too small at three Ga, 43% at the one Zn, and up to 17% too large at three O. With semicore potentials, which we tried afterwards, its median miss was 18%. We found none at In or H, or in a film.", "series": "Quadrupole couplings: single H atoms in oxygen vacancies in amorphous In–Zn oxide (In:Zn = 1:2)", "cell": {"name": "cell 7, site 140", "atoms_with_no_defect": "In24 Zn48 O84", "side_Å": 12.44, "film's_density_g/cm³": 6.17}, "charge": "−1", "hydrogen_is": "H on metal", "metals_about_the_vacant_site_in_the_perfect_film": "InZn3", "atoms_within_4_Å_of_the_defect_or_described_below,_by_their_numbers_in_this_cell,_xyz_in_Å": "the vacant site: -1.36 0.21 0.22; H 155: 0.00 0.00 0.00; Zn 59: 0.71 0.54 1.33; Zn 66: 0.71 -1.32 -0.83; Zn 44: -1.94 0.17 -1.60; Zn 60: -3.40 -0.13 0.28; In 20: -1.77 2.41 0.64; O 74: -0.78 1.33 2.36; In 2: 1.27 1.74 -1.39; O 99: -0.77 -1.39 -2.09; O 109: 2.24 1.51 0.50; O 77: 1.75 -0.25 -2.21; O 124: 0.91 -2.62 0.57; O 129: -3.64 1.61 1.20; O 104: -0.72 1.64 -2.28; O 132: 0.09 3.05 -0.16; O 144: 1.64 -0.52 2.63; Zn 55: -1.69 0.02 3.40; O 101: -2.05 -1.73 2.71; In 6: -0.90 -3.11 1.53; O 75: -4.55 -1.55 0.89; O 82: -2.69 3.51 -0.84; Zn 58: 0.47 -0.96 -3.59; O 112: -3.31 -0.64 -2.91; O 92: 3.72 -1.19 -0.09; In 9: 2.90 -2.03 1.65", "about_this_form": ["In r²SCAN this form's highest filled level lies over the conduction edge or within 0.3 eV of it, so in a larger cell the band may take its electrons.", "The perfect film here is a lower form of the cell, to which the search for this defect led.", "Its H is bonded as at charge +1, and metals nearby trap the two further electrons. Except in Ga-rich films with no In, such forms nearly always lie over their site's form at +1 in HSE06, even with the Fermi level at the conduction edge."], "nuclei": [{"nucleus": "²H of atom 155", "is": "an H on metal", "neighbours_(and_how_many_O_each_metal_has)": "Zn at 1.60 Å (3 O), Zn at 1.71 Å (3 O); nearest O at 2.63 and 2.75 Å", "C_Q_MHz": {"r²SCAN": 0.062, "LAK": 0.064, "HSE06": 0.064}, "η": {"r²SCAN": 0.42, "LAK": 0.42, "HSE06": 0.42}}, {"nucleus": "¹⁷O of atom 92", "is": "the most changed O within 4 Å", "neighbours_(and_how_many_O_each_metal_has)": "In at 2.10 Å (6 O), In at 2.16 Å (5 O), In at 2.17 Å (6 O)", "from_the_defect_Å": 3.9, "in_the_perfect_film": "Zn at 2.15 Å (5 O), In at 2.23 Å (6 O), In at 2.28 Å (6 O), In at 2.37 Å (6 O), In at 2.58 Å (6 O)", "moved_from_there_Å": 0.68, "in_the_perfect_film_in_r²SCAN": {"C_Q_MHz": 1.71, "η": 0.58}, "C_Q_MHz": {"r²SCAN": -3.54, "LAK": -3.29, "HSE06": -3.77}, "η": {"r²SCAN": 0.93, "LAK": 0.91, "HSE06": 0.95}}, {"nucleus": "⁶⁷Zn of atom 59", "is": "the nearest metal to an H on metal", "neighbours": "O at 1.92, 1.98 and 2.00 Å; H at 1.60 Å; nearest metal Zn at 2.69 Å", "from_the_defect_Å": 1.6, "in_the_perfect_film": "O at 1.97, 1.98, 1.99 and 2.05 Å; nearest metal Zn at 2.81 Å", "moved_from_there_Å": 0.4, "in_the_perfect_film_in_r²SCAN": {"C_Q_MHz": 29.9, "η": 0.33}, "C_Q_MHz": {"r²SCAN": 17.7, "LAK": 18.1, "HSE06": 18.0}, "η": {"r²SCAN": 0.64, "LAK": 0.64, "HSE06": 0.66}}, {"nucleus": "⁶⁷Zn of atom 60", "is": "a metal with a share of the trapped electrons", "neighbours": "O at 1.92 and 1.98 Å; nearest metal Zn at 2.40 Å", "from_the_defect_Å": 2.07, "in_the_perfect_film": "O at 1.87, 1.95 and 1.96 Å; nearest metal Zn at 2.92 Å", "moved_from_there_Å": 0.64, "s_electrons_gained_in_r²SCAN": 0.11, "in_the_perfect_film_in_r²SCAN": {"C_Q_MHz": 43.8, "η": 0.62}, "C_Q_MHz": {"r²SCAN": 44.9, "LAK": 46.0, "HSE06": 45.9}, "η": {"r²SCAN": 0.31, "LAK": 0.31, "HSE06": 0.34}}, {"nucleus": "⁶⁷Zn of atom 44", "is": "a metal with a share of the trapped electrons", "neighbours": "O at 2.01, 2.03 and 2.06 Å; nearest metal Zn at 2.40 Å", "from_the_defect_Å": 1.91, "in_the_perfect_film": "O at 1.96, 1.96, 1.98 and 1.99 Å; nearest metal In at 3.03 Å", "moved_from_there_Å": 0.41, "s_electrons_gained_in_r²SCAN": 0.08, "in_the_perfect_film_in_r²SCAN": {"C_Q_MHz": 10.4, "η": 0.93}, "C_Q_MHz": {"r²SCAN": 15.2, "LAK": 15.9, "HSE06": 16.0}, "η": {"r²SCAN": 0.78, "LAK": 0.85, "HSE06": 0.87}}], "other_atoms_within_4_Å": {"columns": "the atom (and its neighbours), its distance from the defect in Å, C_Q in MHz in the perfect film in r²SCAN, the same here in r²SCAN, LAK and HSE06, and η here in r²SCAN", "rows": ["Zn 66 (3 O and 1 H, was 5 O) 1.71 -25.0 -19.0 -19.1 -19.6 0.61", "In 20 (5 O, was 6 O) 2.28 193 316 311 329 0.26", "O 74 (In2Zn2) 2.48 2.53 1.92 -1.85 2.00 0.96", "In 2 (5 O) 2.56 -130 78 78 81 0.23", "O 99 (InZn3) 2.63 -1.92 -1.61 -1.46 -1.82 0.97", "O 109 (InZn3) 2.75 -3.21 1.82 1.68 1.91 0.53", "O 77 (In2Zn2) 2.83 -1.40 -1.60 -1.51 -1.73 0.86", "O 124 (In2Zn2) 2.83 -3.71 2.76 2.60 2.87 0.86", "O 129 (InZn3) 2.85 -1.46 -1.47 -1.35 -1.54 0.57", "O 104 (In2Zn2) 2.90 2.34 2.41 2.34 2.48 0.47", "O 132 (In3Zn, was In2Zn2) 3.05 3.13 2.30 2.13 2.39 0.47", "O 144 (In2Zn2) 3.14 1.54 2.42 2.21 2.64 0.20", "Zn 55 (3 O) 3.20 52.4 51.8 53.0 52.2 0.06", "O 101 (InZn3) 3.23 -2.23 -2.49 -2.31 -2.67 0.86", "In 6 (5 O) 3.58 -173 -165 -164 174 0.99", "O 75 (InZn3) 3.70 -2.37 1.73 1.64 1.76 0.38", "O 82 (In2Zn) 3.71 4.29 3.55 3.18 3.75 0.47", "Zn 58 (4 O) 3.75 14.7 -15.0 -15.3 -15.6 0.81", "O 112 (InZn3) 3.78 4.29 3.75 3.56 3.96 0.37", "In 9 (6 O) 3.91 195 -206 -205 -217 0.73"]}, "run_times": ["r²SCAN ground state, with core levels and field gradients, in VASP, 2 runs (156 atoms): 479 to 527 s each on 16 vCPUs (AMD EPYC).", "LAK ground state, with core levels and field gradients, in VASP (156 atoms): 463 s on 16 vCPUs (AMD EPYC).", "HSE06 ground state, with core levels and field gradients, in VASP (156 atoms): 3,222 s on 16 vCPUs (AMD EPYC)."]}